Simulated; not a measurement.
{"formula": "NiSbO4", "space_group": "Imma", "property": "magnetic ground state among collinear orders", "method": {"name": "r²SCAN+U (U = 2.4 eV on Ni)", "program": "dft", "known_error": "On oxides and halides with a U in our tests, it told rightly whether a magnet has a net moment or is an antiferromagnet in 158 of 184, missed measured ordered moments by 0.3 μB on average, and gave an order to 10 of 11 that really have none. Its competing phases and elements may have used any of our builds. Put on one zero, their energies agreed within 0.13 meV per atom in nine of ten, but about one magnetic run in fifty ended in another state."}, "notes": ["The moments are spins alone, and a site's is that within a sphere whose radius is about 0.4 of its atom's shortest bond.", "A label such as O1 counts that element's sites, in the structure's order.", "The values with spin–orbit coupling rest on a further run, with no atom moved and the spins started along c. All the others leave it out.", "In our tests on oxides, the gap in r²SCAN with a U missed measured ones by 0.5 eV on average, and was about as often too wide as too narrow."], "caution": "Some of these results are doubtful; see the notes after them.", "values": {"magnetic_order": "ferromagnetic", "kind_of_order_is_decided_in_this_method": true, "net_moment_μB_per_formula_unit": 1.0, "magnetisation_T": 0.16, "site_moments_μB": {"Ni": 1.0, "O1": -0.09, "O2": 0.07}, "with_spin_orbit": {"sizes_of_spin_moments_μB": {"Ni": 0.99}, "net_spin_moment_μB_per_formula_unit": 1.0}, "without_it_on_the_same_k_points": {"sizes_of_spin_moments_μB": {"Ni": 1.0}, "net_spin_moment_μB_per_formula_unit": 1.0}, "list_of_orders": [{"order": "parallel spins", "energy_meV_per_magnetic_atom": 0}, {"order": "spins opposed in none of the Ni–Ni pairs at 2.81 Å, half at 5.33 Å and all at 6.07 Å", "energy_meV_per_magnetic_atom": 2.4}, {"order": "spins opposed in none of the Ni–Ni pairs at 2.81 Å, 3/4 at 5.33 Å and half at 6.07 Å", "energy_meV_per_magnetic_atom": 3.7}, {"order": "spins opposed in half of the Ni–Ni pairs at 2.81 Å, half at 5.33 Å and none at 6.07 Å", "energy_meV_per_magnetic_atom": 4.9}, {"order": "spins opposed in all of the Ni–Ni pairs at 2.81 Å, all at 5.33 Å and none at 6.07 Å", "energy_meV_per_magnetic_atom": 5.9}]}, "structure": {"cell": {"a": 5.614, "b": 6.069, "c": 8.761}, "sites": [["Ni", "4c", 0.25, 0.25, 0.25], ["Sb", "4a", 0, 0, 0], ["O", "8h", 0, 0.0415, 0.2285], ["O", "8i", 0.234, 0.25, 0.0035]], "relaxed_in": "r²SCAN+U (U = 2.4 eV on Ni)", "starting_structure": "a calculated one from the Alexandria database"}, "ground_state": {"method": "r²SCAN+U", "program": "dft", "energy_above_hull_meV_per_atom": 216}, "notes_on_the_results": {"notes": ["By their coarse meshes of k-points, the list's energies can be several meV off.", "Another structure of this formula, one from Alexandria in space group I4_1md, lies 149 meV per atom below the crystal.", "This is the lowest state found from 11 collinear starts. The list's distances and energies, per Ni, are from rougher runs with fewer k-points, on the structure relaxed from parallel spins. With the full k-points, and relaxed only where that promised a gain, the best other state lies 2.4 meV per Ni higher. The list leaves out further states, from +4.9 up.", "The electrons with a U may settle in several states, and this is the lowest that a search found in this cell. A run that starts from free atoms' orbitals, with high parallel spins, ends instead in another insulating state with moments of 2.0 μB. That lies 136 meV per atom above the lowest state that a search of the orbitals finds, with both on a starting guess that a learned potential had relaxed and DFT hadn't."]}}